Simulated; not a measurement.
{"formula": "CaZn2As2", "space_group": "P-3m1", "property": "point defect", "of": {"defect": "C on As's site"}, "method": {"name": "HSE06 supercell at one k-point, with the atoms held where r²SCAN left them after a search in PBEsol, and corrected for its size", "program": "VASP 6.6.1, with our DFT code for the band gap and the permittivities, and pydefect 0.10.1 for the correction", "known_error": "Only two deep acceptors' levels were checked, which were 0.06 and 0.13 eV deeper than measured."}, "notes": ["Charges from +1 to −1 were calculated, in a supercell of 50 atoms whose images lie 10.0 Å apart. There, at one mean-value k-point, away from Γ, VASP relaxed eight defect structures with PBEsol, and then, with r²SCAN, the best at each charge that the defect held. A relaxation stops, often at its first step in the second functional, once it is predicted to gain under 4 meV more in the first or 8 meV in the second, and that gain is counted. One that runs out of steps may have up to 50 meV left. The size correction (after Kumagai and Oba) uses a static permittivity of 18 to 21 by axis.", "Only the nearest neighbours are listed, so longer bonds may be left out.", "A shallow level's depth isn't the hybrid's own, since the model takes its mass and permittivity from the study in r²SCAN."], "caution": "Some of these results are doubtful; see the notes after them.", "structure": {"cell": {"a": 4.146, "c": 6.99}, "sites": [["Ca", "1a", 0, 0, 0], ["Zn", "2d", "1/3", "2/3", 0.3691], ["As", "2d", "1/3", "2/3", 0.7404]], "relaxed_in": "r²SCAN", "starting_structure": "a measured one from the Crystallography Open Database"}, "values": {"host_band_gap_eV": 1.28, "stable_charges": [0, -1], "transition_levels": [{"charges": "0/-1", "above_valence_band_eV": 0.01, "below_conduction_band_eV": 1.27, "kind": "shallow acceptor"}]}, "ground_state": {"method": "r²SCAN", "program": "our DFT code", "energy_above_hull_meV_per_atom": 0, "magnetic_order": "none"}, "notes_on_the_results": {"notes": ["VASP then ran HSE06 on two of the defect's structures and on the perfect cell, with the atoms held. Those are the states that were stable in r²SCAN or might become so, and the hybrid hasn't tested any other charge. The valence-band top is the perfect cell's highest level, moved by r²SCAN's step from its k-point to the true top, and the gap of 1.3 eV is HSE06's by our DFT code.", "As the Fermi level rises through the gap, the defect's charge goes from 0 to −1. (0/−1) is shallow: no deeper state of its hole was found, and a hydrogen-like model with a calculated band mass of 0.39 free-electron masses binds it by roughly 0.015 eV. No positive state was found to be stable in the gap.", "Counting from the valence-band top, the study from r²SCAN's energies, in the same gap, has (0/−1) shallow, about 0.015 eV from the valence-band top by a hydrogen-like model.", "At a charge of −1, it has 4 Zn at 2.09 to 2.36 Å and 3 Ca at 2.79 to 2.86 Å, where As had 4 Zn at 2.51 to 2.60 Å and 3 Ca at 3.00 Å.", "In HSE06 some of the charge is in a band at a charge of 0, so that state is left out.", "These further numbers aren't settled. A state at a charge of 0 isn't counted, since some of the charge is in a band. If it is counted, then by HSE06's own states, at 0 and −1, (0/−1) lies 0.05 eV inside the valence band. The energy of so spread a hole depends on the cell. At its one k-point, the perfect crystal's highest filled level lies 0.35 eV below the valence-band top, and the hole gains up to 0.13 eV by exchange with itself.", "The remaining notes are on the crystal's structure and ground state.", "At its size, the gap in r²SCAN is typically 20 to 40% too narrow, by our tests, and can be under half the real one."]}, "run_times": {"this_property": ["Our DFT code, r²SCAN single point (5 atoms, 144 k-points): 6 s on 4 vCPUs (AMD EPYC).", "Our DFT code, HSE06 single point with band energies (5 atoms, 196 k-points, bands at 1 k-point): 22 s on 16 vCPUs (AMD EPYC).", "Our DFT code, r²SCAN single point with band energies (5 atoms, 240 k-points, bands at 4 k-points): 5 s on 4 vCPUs (AMD EPYC).", "Our DFT code, r²SCAN DFPT Γ-point phonons, permittivity and Born charges with their ground state (5 atoms, 243 k-points, 1,125-point k-mesh for the density and further k-points of its own for the field's response): 39 s on 16 vCPUs (AMD EPYC).", "pydefect, finite-size charge corrections, 8 runs: 2 s each on 4 vCPUs (AMD EPYC), summing to 16 s.", "Its runs, timed or not, include those on the perfect crystal, and the semilocal search for the defect's structures."]}}